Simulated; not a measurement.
{"material": "amorphous In₆₈Ge₁₉Zn₁₃ oxide", "nominal_atomic_percent": {"Ge": 7.51, "In": 26.88, "O": 60.47, "Zn": 5.14}, "how_its_cells_were_made": "The learned potential PET-MAD-S 1.6 cooled 6 melts of about 98 atoms (starting temperature 3000 to 3500 K) at 67 to 77 K/ps, with its pressure corrected to DFT's, to 45% of their starting temperature, and then to 300 K in a few ps. VASP, in r²SCAN+rVV10 without spin, then relaxed each glass's atoms and volume at 0 K. Springs kept the hot anions from pairing. So fast a quench leaves more disorder than a real glass has, and the composition may really crystallise or unmix.", "cell": "Number 6 of 6. One cell's values scatter about the glass's.", "atoms_in_the_cell": {"Ge": 7, "In": 26, "O": 58, "Zn": 5}, "structure": {"method": "A learned potential's quench, last relaxed in r²SCAN+rVV10 by our DFT code.", "cubic_cell_side_angstrom": 10.726, "positions_angstrom": {"Ge": [[6.62, 3.64, 5.81], [1.97, 5.06, 4.99], [8.18, 8.44, 1.65], [9.39, 3.16, 3.79], [5.36, 8.93, 3.11], [2.37, 0.95, 7.97], [2.29, 9.36, 4.51]], "In": [[9.55, 5.31, 0.88], [3.59, 6.08, 9.91], [6.81, 7.53, 9.24], [10.43, 7.68, 4.27], [1.52, 3.97, 1.86], [0.82, 8.22, 0.88], [2.98, 6.64, 2.41], [8.26, 0.27, 3.79], [1.76, 7.25, 7.23], [7.51, 6.02, 3.38], [4.8, 3.25, 3.36], [9.18, 2.1, 7.04], [5.86, 1.17, 8.54], [6.25, 0.43, 0.95], [4.52, 9.01, 7.44], [4.81, 0.6, 5.3], [1.5, 1.87, 4.9], [3.69, 3.75, 7.49], [0.64, 4.06, 9.24], [9.34, 5.47, 6.56], [9.03, 10.1, 9.49], [3.99, 2.69, 0.16], [7.63, 8.62, 6.1], [6.84, 4.38, 9.09], [8.88, 2.2, 0.52], [3.72, 9.48, 10.5]], "O": [[9.88, 8.35, 2.27], [5.41, 9.07, 9.31], [10.57, 5.88, 9.91], [0.92, 6.05, 1.8], [0.47, 3.15, 3.59], [7.92, 5.85, 8.13], [8.25, 8.54, 8.08], [5.38, 4.63, 6.62], [7.43, 0.98, 9.99], [5.47, 2.31, 1.67], [4.69, 7.28, 3.46], [2.95, 7.58, 0.52], [9.16, 9.55, 5.01], [1.71, 8.02, 3.43], [3.34, 7.54, 8.39], [10.54, 6.97, 7.25], [1.03, 8.73, 5.76], [10.2, 3.77, 7.57], [10.14, 0.85, 10.45], [7.16, 2.77, 7.4], [0.35, 5.68, 4.92], [7.93, 8.66, 10.65], [6.1, 2.28, 4.85], [8.01, 10.31, 1.85], [8.57, 6.86, 5.06], [3.72, 9.78, 3.37], [2.16, 3.61, 5.96], [5.97, 10.59, 6.94], [7.08, 8.14, 3.1], [8.01, 6.59, 1.41], [10.68, 8.75, 9.83], [5.99, 4.84, 4.18], [5.06, 3.2, 9.12], [3.84, 1.65, 7.18], [5.3, 9.36, 1.38], [2.37, 2.07, 1.4], [3.39, 9.8, 5.86], [2.0, 10.09, 0.88], [3.34, 4.64, 0.77], [8.08, 3.97, 10.67], [5.64, 5.96, 9.83], [9.28, 0.19, 7.58], [2.92, 4.72, 3.49], [6.19, 10.26, 4.09], [1.33, 0.03, 3.93], [3.49, 1.79, 4.09], [5.79, 7.74, 6.3], [0.02, 3.46, 0.49], [8.33, 4.0, 5.34], [1.08, 0.98, 6.76], [2.76, 10.12, 8.59], [2.41, 4.96, 8.55], [4.61, 0.75, 10.28], [9.08, 4.67, 2.91], [9.49, 1.73, 4.98], [2.99, 6.27, 5.76], [8.56, 2.06, 2.63], [1.99, 2.15, 9.24]], "Zn": [[9.72, 7.3, 8.94], [10.55, 10.12, 6.4], [2.69, 0.46, 2.45], [1.22, 1.0, 0.11], [4.95, 6.32, 5.32]]}}, "density": {"method": "The volume that VASP's r²SCAN+rVV10 gave after the learned potential's quench.", "known_error": "It was 4% from the measured density (root mean square) in 45 oxide glasses and dense films.", "g_per_cm3": 6.39}, "thermal_conductivity": {"method": "Calculated by the harmonic theory of Allen and Feldman, in r²SCAN+rVV10 without spin, by our plane-wave PAW DFT code. That relaxed the cell's atoms again at its volume, to 0.003 eV/Å, and found its force constants by perturbation theory, at 500 eV and Γ. They were interpolated to 4×4×4 wavevectors, with the long-ranged forces of the Born charges. A mode's diffusivity sums its couplings to the others by the heat flux, and we gave that sum's delta function a Gaussian's standard deviation of 1 meV, which is four spacings of the lower half of the modes. The modes have Bose–Einstein statistics, and the structure is frozen at every temperature. Anharmonicity, the long free paths of sound waves, any electrons' heat and a film's interfaces are left out.", "known_error": "It usually reads low, and it failed its check on films. For about 55 bulk oxide glasses at room temperature, it gave a median 0.8 of the measured value, and 0.65 to 1.1 for eight in ten. About a quarter of those were measured as diffusivities, which we multiplied by our own heat capacities. For 19 oxide and nitride films the median was 0.8 too, but that range was 0.5 to 1.6, and it predicted the changes between one laboratory's films no better than assuming none. In–Zn and In–Ga–Zn oxides read 0.45 to 0.75, and no oxide of Hf or Zr could be checked. Other temperatures are nearly unchecked, and the cold values can be much lower still, as Si₃N₄'s was at 100 K.", "at_300_k_w_per_m_k": 0.773, "along_x_y_and_z_at_300_k_w_per_m_k": [0.733, 0.823, 0.764], "by_temperature_w_per_m_k": {"100 K": 0.449, "150 K": 0.578, "200 K": 0.668, "250 K": 0.73, "300 K": 0.773, "400 K": 0.826, "500 K": 0.854, "600 K": 0.871}}, "dielectric_response": {"method": "Perturbation theory in r²SCAN+rVV10 by our DFT code, on a shifted 2×2×2 mesh, with the ions' part from the harmonic modes at Γ. One soft mode can dominate that part in a cell.", "known_error": "These weren't themselves checked against measurements. In 356 oxide cells both constants were a median 2% above those of a method in VASP, whose static constant erred by about 25% against measured oxides. That one was 1.6 to 1.8 times too high for five of nine films with much La or Zr, and only 0.4 to 0.6 of the four highest measured constants, those of Nb₂O₅, SrTa₂O₆, LaLuO₃ and a bismuth borate.", "electronic_dielectric_constant": 4.28, "static_dielectric_constant": 21.1, "mean_born_charges_e": {"Ge": 3.58, "In": 3.27, "O": -2.09, "Zn": 2.19}}, "run_times": ["r²SCAN+rVV10 relaxation, perturbation theory with a field and Allen–Feldman sums in our DFT code (96 atoms): 620 s on 16 vCPUs (AMD EPYC)."]}